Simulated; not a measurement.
{"formula": "Ba6AuZn5", "space_group": "Cmmm", "property": "Bader charges", "method": {"name": "r²SCAN, with Bader's analysis of the density", "program": "our DFT code", "known_error": "In our tests on over 100 crystals, our DFT code's and VASP's mean charges of an element differed by 0.01 e in the median, and by about 0.3 e at most, in perchlorates, where our DFT code's match a calculation with all the electrons."}, "notes": ["A Bader charge is not an oxidation state: in a salt it's usually smaller, and in an alloy it also counts how the atoms share the space.", "Our own script averages the atoms' charges, and gives any maximum of the density on a bond between two like atoms of a non-metal or metalloid to those atoms.", "Electrons between the atoms, as in an electride, count as an atom's unless the density has a maximum there.", "The values leave out spin–orbit coupling."], "structure": {"cell": {"a": 5.732, "b": 17.297, "c": 8.11}, "sites": [["Ba", "4k", 0, 0, 0.2449], ["Ba", "8n", 0, 0.3364, 0.2493], ["Au", "2b", 0.5, 0, 0], ["Zn", "2c", 0.5, 0, 0.5], ["Zn", "4i", 0, 0.1768, 0], ["Zn", "4j", 0, 0.1655, 0.5]], "relaxed_in": "r²SCAN", "starting_structure": "a calculated one from the Alexandria database"}, "values": {"mean_charges_e": {"Ba": 1.08, "Au": -1.39, "Zn": -1.02}, "mean_basin_volumes_Å3": {"Ba": 30.6, "Au": 39.7, "Zn": 35.7}}, "ground_state": {"method": "r²SCAN", "program": "our DFT code", "energy_above_hull_meV_per_atom": 40, "magnetic_order": "none"}, "run_times": {"this_property": ["Our DFT code, r²SCAN single point with Bader charges (12 atoms, 216 k-points): 14 s on 16 vCPUs (AMD EPYC)."]}}